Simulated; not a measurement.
{"formula": "PrCoSi", "space_group": "P4/nmm", "property": "Raman spectrum", "method": {"name": "harmonic modes at Γ, from force constants by displacements in r²SCAN+rVV10", "program": "Our DFT code, with our own scripts for the modes and their symmetries", "known_error": "In our tests on 8 metals, half of 23 measured Raman lines were met within 2.1%, but three were 13 to 15% off."}, "notes": ["Only a few kinds of bond are examined in naming a mode's motion, so it may also stretch others.", "The lines' areas aren't calculated.", "The magnetic order has less symmetry than the atoms, and the modes are averaged over its domains, so any splitting that it causes is left out.", "Scattering by magnons is left out.", "The k-points can move a metal's low modes far: in our tests a denser mesh raised one by half in one metal, and made a large imaginary one real in another.", "Our tests of these vibrations against measurement had no crystal with a partly filled 4f shell in the core.", "The remaining notes are on the crystal's structure and ground state.", "Pr is calculated as trivalent, with its 4f electrons held in the core, so their moment and levels are left out. Its PAW file is pslibrary's, regenerated with an added f projector that was set by agreement with VASP.", "r²SCAN+rVV10 can give a metal moments that are too large, or that the real one lacks, and can choose the wrong order."], "caution": "Some of these results are doubtful; see the notes after them.", "values": {"lines_allowed_by_symmetry": 6, "strongest_line_cm-1": null, "strongest_line_percent_of_area": null, "strongest_line_efficiency_1e-9_per_cm_per_sr": null, "total_efficiency_1e-9_per_cm_per_sr": null, "lines": [{"frequency_cm-1": 104, "symmetry": "Eg", "kinetic_energy_and_motion": "Pr 97%"}, {"frequency_cm-1": 131, "symmetry": "A1g", "kinetic_energy_and_motion": "Pr 100%"}, {"frequency_cm-1": 213, "symmetry": "B1g", "kinetic_energy_and_motion": "Co 100%"}, {"frequency_cm-1": 214, "symmetry": "Eg", "kinetic_energy_and_motion": "Co 82%, Si 17%"}, {"frequency_cm-1": 320, "symmetry": "A1g", "kinetic_energy_and_motion": "Si 100%; stretches Co–Si"}, {"frequency_cm-1": 355, "symmetry": "Eg", "kinetic_energy_and_motion": "Si 80%, Co 18%; stretches Co–Si"}], "optical_modes_by_where_symmetry_allows_them": {"Raman": "2A1g + B1g + 3Eg", "infrared": "2A2u + 2Eu"}}, "structure": {"origin_choice": 2, "cell": {"a": 4.028, "c": 7.081}, "sites": [["Pr", "2c", 0.25, 0.25, 0.3122], ["Co", "2a", 0.75, 0.25, 0], ["Si", "2c", 0.25, 0.25, 0.8354]], "relaxed_in": "r²SCAN+rVV10", "starting_structure": "a calculated one from the Materials Project"}, "ground_state": {"method": "r²SCAN+rVV10", "program": "our DFT code", "energy_above_hull_meV_per_atom": 0, "magnetic_order_without_4f_moments": "antiferromagnetic"}, "notes_on_the_results": {"notes": ["In r²SCAN+rVV10 the crystal has no gap, so any laser would be in resonance.", "A separate calculation of its harmonic spectrum, by frozen waves, found no imaginary mode at its own wavevectors.", "The remaining notes are on the crystal's structure and ground state.", "Learned potentials relaxed some other structures of this formula and put them higher, and DFT didn't calculate them, so one may still be lower.", "In its magnetic order, a distortion strains the crystal by up to 0.9%, which is averaged out in the structure that is given."]}, "run_times": {"this_property": ["Our DFT code, r²SCAN+rVV10 finite-difference Γ-point phonons with their ground state (12 atoms, 360 k-points, spin-polarised): 29 min on 16 vCPUs (Intel Xeon)."]}}